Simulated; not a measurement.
{"formula": "YMn9Si4", "space_group": "I4/mcm", "property": "relaxed structure and formation energy", "method": {"name": "r²SCAN", "program": "dft", "known_error": "On magnetic metals in our tests, it missed measured formation enthalpies by 0.08 eV per atom and volumes by 2% on average. Its competing phases and elements may have used any of our builds. Put on one zero, their energies agreed within 0.13 meV per atom in nine of ten, but about one magnetic run in fifty ended in another state."}, "notes": ["A learned potential took the relaxation's first steps, and DFT finished it. No distortion of lower symmetry was looked for, except any that an order of spins or orbitals brings, so the crystal may be unstable against one.", "The hull is built from a list of measured and predicted phases of these elements, in the same method. Most of those were relaxed by a learned potential and then loosely by DFT, which in a few left the potential's cell as it was.", "In our tests the cohesive energies of 22 transition metals missed by 0.4 eV per atom on average, and a compound carries its elements' errors in proportion.", "The states at the Fermi level are averaged over about 0.1 eV.", "A label such as Mn1 counts that element's sites, in the structure's order.", "The formation energy is relative to hcp Y (ferromagnetic in r²SCAN, unlike the real metal; the moments lower that metal by about 40 meV per Y atom), antiferromagnetic δ-Mn (lower in r²SCAN than its usual form) and diamond Si.", "Our list of phases has no other structure of this formula, so none was compared.", "r²SCAN can give a metal moments that are too large, or that the real one lacks, and can choose the wrong order.", "r²SCAN's large moments on Mn made several metals' volumes over 5% too large in our tests."], "values": {"formation_energy_eV_per_atom": -0.335, "energy_above_hull_meV_per_atom": 61, "cohesive_energy_eV_per_atom": 4.04, "band_gap_eV": 0.0, "states_at_fermi_level_per_eV_per_atom": 0.57, "unenhanced_sommerfeld_coefficient_mJ_per_K2_per_mol_of_atoms": 1.35, "density_g_per_cm3": 5.9, "volume_Å3_per_atom": 13.99, "magnetic_order": "antiferromagnetic", "kind_of_order_is_decided_in_this_method": true, "net_moment_μB_per_formula_unit": 0.0, "dimensions_of_bonding": 3, "is_polar": false, "nearest_neighbours_Å": {"Mn–Si": 2.37, "Mn–Mn": 2.39, "Y–Mn": 3.28}, "neighbours": {"Y": "16 Mn (8 at 3.28 and 8 at 3.44 Å) and 8 Si at 3.39 Å", "Mn1": "4 Si at 2.37 Å and 8 Mn (4 at 2.50 and 4 at 2.63 Å) [icosahedron]", "Mn2": "6 Mn at 2.39 to 2.67 Å, 4 Si (2 at 2.61 and 2 at 2.62 Å) and 2 Y at 3.44 Å [1 more Mn at 3.38 Å]", "Mn3": "4 Si (1 at 2.42, 1 at 2.47 and 2 at 2.50 Å), 7 Mn at 2.63 to 3.22 Å and 2 Y at 3.28 Å", "Si": "9 Mn at 2.37 to 2.62 Å, 1 Si at 2.89 Å and 2 Y at 3.39 Å"}, "lowest_mixture_of_other_formulas": [{"formula": "YMn4Si2", "space_group": "P4_2/mnm", "share_of_atoms": 0.5, "formation_energy_eV_per_atom": -0.482, "structure_is_by_analogy": true}, {"formula": "Mn3Si", "space_group": "I4/mmm", "share_of_atoms": 0.357, "formation_energy_eV_per_atom": -0.283, "structure_is_from": "our own calculations"}, {"formula": "Mn5Si3", "space_group": "P6_3/mcm", "share_of_atoms": 0.143, "formation_energy_eV_per_atom": -0.378, "structure_is_from": "the Materials Project"}], "energy_above_that_mixture_meV_per_atom": 61}, "structure": {"cell": {"a": 8.079, "c": 12.004}, "sites": [["Y", "4a", 0, 0, 0.25], ["Mn", "4d", 0, 0.5, 0], ["Mn", "16k", 0.0685, 0.1978, 0], ["Mn", "16l", 0.1289, 0.6289, 0.3187], ["Si", "16l", 0.1649, 0.6649, 0.1204]], "relaxed_in": "r²SCAN", "before_relaxation": {"source": "a calculated one from the Alexandria database", "space_group": "I4/mcm", "cell": {"a": 7.832, "c": 11.626}, "sites": [["Y", "4a", 0, 0, 0.25], ["Mn", "4d", 0, 0.5, 0], ["Mn", "16k", 0.0581, 0.1905, 0], ["Mn", "16l", 0.1196, 0.6196, 0.3237], ["Si", "16l", 0.1763, 0.6763, 0.1225]]}}, "notes_on_the_results": {"notes": ["The relaxed crystal is itself among the listed phases, one built by analogy with a form of YCo₉Si₄."]}, "run_times": {"relaxation_and_ground_state": ["The learned potential PET-OMat, first guess at the structure, which DFT may not use (28 atoms): 12 s on 4 vCPUs (AMD EPYC).", "r²SCAN single point (28 atoms, 3×3×3 k-mesh, spin-polarised): 54 s on 4 vCPUs (Intel Xeon).", "r²SCAN single point, 91 runs (spin-polarised): from 18 s to 6.3 min (both of those: 28 atoms, 5×5×5 k-mesh, light settings) on 16 vCPUs, summing to 2.4 h.", "r²SCAN relaxation, 6 runs (spin-polarised): from 97 s to 8.6 min (both of those: 28 atoms, 5×5×5 k-mesh, 12 steps) on 16 vCPUs, summing to 25 min.", "r²SCAN single point with band energies (56 atoms, 108 k-points, bands at 39 k-points, spin-polarised): 2.3 min on 16 vCPUs (Intel Xeon).", "Together these used 46 vCPU-hours."]}}